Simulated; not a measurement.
{"material": "Yb₃Ge₅ on diamond(110)", "family": "contacts to diamond", "design": {"semiconductor": "diamond", "face": "(110)", "contact": "Yb3Ge5", "termination": null}, "name": "Yb₃Ge₅ on diamond(110)", "semiconductor": "diamond", "semiconductor_face": "(110)", "contact": "Yb3Ge5", "contact_structure": "AlB₂ type with ordered vacancies", "contact_space_group": "P-62m", "spin": "none, so any magnetic order is left out", "terminating_element": null, "segregated_element": null, "method": "Periodic cells of alternating semiconductor and contact, each with two interfaces and its own orientation of the contact, which takes the strain. The learned potential PET-MAD chose each cell's endings and arrangement. Our DFT code then relaxed all but the semiconductor's middle in r²SCAN (PAW, 480 eV). A barrier joins r²SCAN's Fermi level to the bulk's HSE06 band edges through the electrostatic potential in that middle, with spin–orbit coupling in the valence edge. It and the interface energy are means of the cell's two interfaces. The interface energy is against the bulk semiconductor and the strained contact, whose strain energy is r²SCAN's, at the chemical potentials given, which are in the middle of any range that is left free, and against the pure element for any added atoms. What any stress in that crystal adds to their difference is taken out. The comparison with measurements doesn't test that strain energy. The interface energy with no reservoir has each cell at the potentials that favour it least, of those that the two crystals allow. A relaxation has settled once its forces are under 0.12 eV/Å and the next step promises under 0.03 eV, or once they are under 0.35 eV/Å and two steps have gained under 0.03 eV.", "check_against_measurements": {"summary": "This method failed its comparison with measurements on such contacts. Against published hole barriers of 38 contacts on bare or terminated diamond, it was 0.62 eV off (root mean square), and 0.31 eV too high on average. The difference between two contacts or terminations was 0.66 eV off, which ties with the 0.67 eV of predicting none. Compounds and interface energies are unchecked. That comparison came before terminated faces were made to keep their order, and a rerun of most of those cases was no better. The calculated gap is 5.30 eV, against a measured 5.47 (as quoted by Baumann and Nemanich, Journal of Applied Physics 83, 2072, 1998). So these values are this method's, and aren't known to be a real contact's.", "properties": {}}, "notes": ["every interface is clean and at 0 K; the search lets the outer 3 to 4 Å of each crystal mix, which for a reactive metal can take up most or all of the contact, as that may be only 11 Å thick", "the search is short and can miss the lowest arrangement, and the barriers have no image lowering or band bending", "the k-mesh is shifted to leave out the zone's centre, so states at a band's very edge aren't sampled; a negative barrier means that the Fermi level lies in the band, and its size is rough", "VASP supplied the band edges' small steps from the k-mesh to the true extrema, and the spin–orbit shift"], "electron_barrier_eV": 4.14, "hole_barrier_eV": 1.16, "hse06_band_gap_eV": 5.3, "interface_energy_J_per_m2": 3.91, "interface_energy_with_no_reservoir_J_per_m2": 3.98, "values_are": "means over the cells", "cells_without_a_result": 0, "barrier_standard_error_eV": 0.11, "barrier_standard_error_is": "from these cells' scatter", "chemical_potentials_against_the_elements_eV": {"C": 0.0, "Yb": -0.88, "Ge": -0.53}, "cells": [{"contact_face": "(10-11)", "contact_strains_percent": [3.9, 3.7], "area_angstrom2": 53.8, "formula": "C180Ge21Yb13", "electron_barrier_eV": 4.25, "hole_barrier_eV": 1.05, "interface_energy_J_per_m2": 3.94, "k_mesh": [4, 4, 1], "largest_force_eV_per_angstrom": 0.32, "relaxation_settled": true, "thickest_mixed_layer_angstrom": 0.0, "contact_atoms": 34, "contact_atoms_over_3.6_angstrom_from_the_semiconductors": 24, "structure_from_the_learned_potential": {"lattice_angstrom": [[0.0, 7.121, 0.0], [-7.553, -3.561, 0.0], [0.78, 3.723, 35.253]], "species": ["Yb", "Ge", "Ge", "Yb", "Yb", "Yb", "Ge", "Ge", "Ge", "C", "C", "C", "C", "C", "C", "C", "C", "C", "C", "C", "C", "C", "C", "C", "C", "C", "C", "C", "C", "C", "C", "C", "C", "C", "C", "C", "C", "C", "C", "C", "C", "C", "C", "C", "C", "C", "C", "C", "C", "C", "C", "C", "C", "C", "C", "C", "C", "C", "C", "C", "C", "C", "C", "C", "C", "C", "C", "C", "C", "C", "C", "C", "C", "C", "C", "C", "C", "C", "C", "C", "C", "C", "C", "C", "C", "C", "C", "C", "C", "C", "C", "C", "C", "C", "C", "C", "C", "C", "C", "C", "C", "C", "C", "C", "C", "C", "C", "C", "C", "C", "C", "C", "C", "C", "C", "C", "C", "C", "C", "C", "C", "C", "C", "C", "C", "C", "C", "C", "C", "C", "C", "C", "C", "C", "C", "C", "C", "C", "C", "C", "C", "C", "C", "C", "C", "C", "C", "C", "C", "C", "C", "C", "C", "C", "C", "C", "C", "C", "C", "C", "C", "C", "C", "C", "C", "C", "C", "C", "C", "C", "C", "C", "C", "C", "C", "C", "C", "C", "C", "C", "C", "C", "C", "C", "C", "C", "C", "C", "C", "Ge", "Ge", "Ge", "Yb", "Yb", "Ge", "Yb", "Ge", "Ge", "Yb", "Ge", "Ge", "Yb", "Ge", "Yb", "Ge", "Ge", "Yb", "Ge", "Ge", "Yb", "Ge", "Yb", "Ge", "Ge"], "cartesian_positions_angstrom": [[-6.249, 0.532, -14.67], [-1.43, 2.759, -14.065], [-1.486, 5.362, -13.979], [-4.526, 4.087, -13.56], [-2.538, 0.516, -11.919], [-0.873, 3.949, -11.391], [-7.319, -2.91, -10.847], [-5.28, 0.556, -10.797], [-3.877, 3.824, -10.772], [-2.565, 2.599, -9.514], [-1.217, 1.83, -9.492], [-7.537, 2.651, -9.465], [-2.512, -0.944, -9.463], [-6.241, 1.821, -9.446], [-3.776, -1.763, -9.441], [-5.066, -0.928, -9.441], [-1.263, 5.424, -9.425], [-6.343, -1.759, -9.408], [-3.816, 1.738, -9.412], [-7.547, -0.884, -9.397], [-4.986, 2.687, -9.39], [-2.522, 0.007, -8.224], [-1.265, 0.881, -8.22], [-1.26, 4.443, -8.216], [-2.526, 3.553, -8.218], [-7.552, 0.03, -8.198], [-3.784, 0.853, -8.188], [-7.547, 3.563, -8.179], [-6.28, 0.896, -8.177], [-6.3, -2.68, -8.163], [-5.042, -0.023, -8.166], [-3.78, 4.451, -8.161], [-5.033, 3.583, -8.16], [-1.258, 1.78, -6.944], [-2.518, 2.663, -6.944], [-1.266, 5.339, -6.932], [-2.515, -0.888, -6.935], [-3.782, 1.774, -6.926], [-7.555, -0.88, -6.923], [-0.006, 6.225, -6.927], [-6.291, 1.787, -6.922], [-6.299, -1.777, -6.915], [-3.769, 5.345, -6.916], [-5.038, -0.898, -6.912], [-5.034, 2.673, -6.916], [-1.262, 0.891, -5.672], [-2.516, -0.001, -5.671], [-2.517, 3.559, -5.676], [0.001, 3.565, -5.663], [-1.262, 4.449, -5.671], [-0.006, -0.002, -5.666], [-3.775, 0.886, -5.668], [-5.035, 3.56, -5.659], [-5.037, -0.002, -5.659], [-3.773, 4.449, -5.662], [-6.294, 0.893, -5.666], [-6.301, -2.673, -5.66], [-2.518, 2.672, -4.414], [-2.514, -0.89, -4.408], [0.004, 2.67, -4.404], [-1.259, 1.783, -4.406], [-5.034, 2.67, -4.401], [0.004, 6.23, -4.404], [-5.033, -0.89, -4.399], [-1.256, 5.339, -4.407], [-3.774, 1.776, -4.408], [-6.291, 1.775, -4.406], [-3.772, -1.783, -4.403], [-6.292, -1.785, -4.403], [0.0, 0.0, -3.147], [-1.259, 4.451, -3.147], [0.0, 3.561, -3.147], [-1.259, 0.89, -3.147], [-5.036, 3.561, -3.147], [-6.294, 0.89, -3.147], [-5.036, 0.0, -3.147], [-6.294, -2.67, -3.147], [-2.518, 3.561, -3.147], [-3.777, 0.89, -3.147], [-2.518, 0.0, -3.147], [-3.777, 4.451, -3.147], [-6.294, -1.78, -1.888], [0.0, 6.231, -1.888], [-6.294, 1.78, -1.888], [0.0, 2.67, -1.888], [-3.777, -1.78, -1.888], [-5.036, 2.67, -1.888], [-3.777, 1.78, -1.888], [-5.036, -0.89, -1.888], [-1.259, 5.341, -1.888], [-2.518, 2.67, -1.888], [-1.259, 1.78, -1.888], [-2.518, -0.89, -1.888], [-5.036, 0.0, -0.629], [-6.294, -2.67, -0.629], [-5.036, 3.561, -0.629], [-6.294, 0.89, -0.629], [-2.518, 0.0, -0.629], [-3.777, 4.451, -0.629], [-2.518, 3.561, -0.629], [-3.777, 0.89, -0.629], [0.0, 0.0, -0.629], [-1.259, 4.451, -0.629], [0.0, 3.561, -0.629], [-1.259, 0.89, -0.629], [-3.777, 1.78, 0.629], [-5.036, -0.89, 0.629], [-3.777, -1.78, 0.629], [-5.036, 2.67, 0.629], [-1.259, 1.78, 0.629], [-2.518, -0.89, 0.629], [-1.259, 5.341, 0.629], [-2.518, 2.67, 0.629], [-6.294, -1.78, 0.629], [-7.553, 2.67, 0.629], [-6.294, 1.78, 0.629], [-7.553, -0.89, 0.629], [-2.518, 3.561, 1.888], [-3.777, 0.89, 1.888], [-2.518, 0.0, 1.888], [-3.777, 4.451, 1.888], [0.0, 3.561, 1.888], [-1.259, 0.89, 1.888], [0.0, 0.0, 1.888], [-1.259, 4.451, 1.888], [-5.036, 0.0, 1.888], [-6.294, -2.67, 1.888], [-5.036, 3.561, 1.888], [-6.294, 0.89, 1.888], [-1.259, 5.341, 3.147], [-2.518, 2.67, 3.147], [-1.259, 1.78, 3.147], [-2.518, -0.89, 3.147], [-6.294, 1.78, 3.147], [-7.553, -0.89, 3.147], [-6.294, -1.78, 3.147], [-7.553, 2.67, 3.147], [-3.777, 1.78, 3.147], [-5.036, -0.89, 3.147], [-3.777, -1.78, 3.147], [-5.036, 2.67, 3.147], [-1.261, 0.885, 4.396], [-1.259, 4.447, 4.398], [-6.291, -2.67, 4.4], [-2.522, -0.0, 4.398], [-2.519, 3.56, 4.406], [0.005, 0.001, 4.4], [-7.55, 0.001, 4.401], [-6.286, 0.886, 4.399], [-5.027, -0.001, 4.41], [-5.037, 3.558, 4.41], [-3.779, 4.444, 4.405], [-3.775, 0.894, 4.409], [-1.261, 5.342, 5.65], [-7.557, 2.664, 5.646], [-6.293, -1.774, 5.658], [-1.271, 1.778, 5.646], [-2.522, 2.675, 5.663], [-6.304, 1.766, 5.657], [-0.012, 2.66, 5.657], [-2.527, -0.898, 5.653], [-5.026, -0.898, 5.667], [-3.778, -1.791, 5.67], [-5.041, 2.66, 5.676], [-3.779, 1.782, 5.681], [-7.557, -3.553, 6.892], [-1.271, 0.869, 6.893], [-1.256, 4.468, 6.909], [-2.52, -0.003, 6.898], [-6.31, -2.663, 6.91], [-0.02, 3.548, 6.915], [-2.524, 3.6, 6.925], [-6.303, 0.85, 6.925], [-5.046, 3.565, 6.948], [-3.771, 0.893, 6.953], [-5.038, 0.002, 6.949], [-3.79, 4.446, 6.967], [-6.314, 1.756, 8.107], [-1.316, 1.761, 8.13], [-2.492, 2.704, 8.143], [-7.512, 2.649, 8.143], [-2.522, -0.904, 8.184], [-0.057, 2.62, 8.181], [-1.237, 5.372, 8.19], [-3.787, -1.724, 8.207], [-5.027, -0.947, 8.189], [-6.301, -1.743, 8.203], [-5.087, 2.616, 8.216], [-3.738, 1.844, 8.246], [-6.424, 3.765, 9.466], [-2.43, 0.622, 9.526], [-1.013, 3.872, 9.554], [-5.414, 0.639, 10.152], [-3.693, 4.204, 10.761], [-6.787, 3.124, 11.818], [-2.01, 0.629, 12.401], [-5.105, -0.712, 12.762], [-4.821, 1.925, 12.847], [-0.302, 4.211, 13.281], [-3.186, -1.783, 13.936], [-2.96, 2.878, 14.251], [-6.121, -2.974, 14.672], [-1.643, -0.28, 15.298], [-4.62, 0.586, 15.768], [-7.798, -0.735, 16.217], [-7.532, 1.782, 16.386], [-2.928, 4.286, 17.06], [-5.88, -1.76, 17.547], [-5.673, 2.844, 17.722], [-1.232, 0.61, 18.288], [-4.261, -0.311, 18.834], [-7.242, 0.583, 19.316], [-2.685, 2.904, 19.934], [-2.596, 5.372, 20.144]]}, "structure_relaxed_in_r2scan": {"lattice_angstrom": [[0.0, 7.121, 0.0], [-7.553, -3.561, 0.0], [1.479, 3.798, 34.253]], "species": ["Yb", "Ge", "Ge", "Yb", "Yb", "Yb", "Ge", "Ge", "Ge", "C", "C", "C", "C", "C", "C", "C", "C", "C", "C", "C", "C", "C", "C", "C", "C", "C", "C", "C", "C", "C", "C", "C", "C", "C", "C", "C", "C", "C", "C", "C", "C", "C", "C", "C", "C", "C", "C", "C", "C", "C", "C", "C", "C", "C", "C", "C", "C", "C", "C", "C", "C", "C", "C", "C", "C", "C", "C", "C", "C", "C", "C", "C", "C", "C", "C", "C", "C", "C", "C", "C", "C", "C", "C", "C", "C", "C", "C", "C", "C", "C", "C", "C", "C", "C", "C", "C", "C", "C", "C", "C", "C", "C", "C", "C", "C", "C", "C", "C", "C", "C", "C", "C", "C", "C", "C", "C", "C", "C", "C", "C", "C", "C", "C", "C", "C", "C", "C", "C", "C", "C", "C", "C", "C", "C", "C", "C", "C", "C", "C", "C", "C", "C", "C", "C", "C", "C", "C", "C", "C", "C", "C", "C", "C", "C", "C", "C", "C", "C", "C", "C", "C", "C", "C", "C", "C", "C", "C", "C", "C", "C", "C", "C", "C", "C", "C", "C", "C", "C", "C", "C", "C", "C", "C", "C", "C", "C", "C", "C", "C", "Ge", "Ge", "Ge", "Yb", "Yb", "Ge", "Yb", "Ge", "Ge", "Yb", "Ge", "Ge", "Yb", "Ge", "Yb", "Ge", "Ge", "Yb", "Ge", "Ge", "Yb", "Ge", "Yb", "Ge", "Ge"], "cartesian_positions_angstrom": [[-6.492, 0.601, -14.287], [-1.61, 2.769, -13.811], [-1.748, 5.326, -13.706], [-4.849, 4.152, -13.416], [-2.594, 0.676, -11.508], [-1.018, 3.915, -11.205], [-7.178, -2.946, -10.874], [-5.478, 0.501, -10.85], [-4.023, 3.841, -10.764], [-2.571, 2.615, -9.504], [-1.234, 1.834, -9.492], [-7.535, 2.668, -9.456], [-2.534, -0.95, -9.433], [-6.259, 1.818, -9.446], [-3.801, -1.777, -9.428], [-5.082, -0.931, -9.442], [-1.276, 5.454, -9.406], [-6.343, -1.779, -9.403], [-3.819, 1.751, -9.399], [-7.543, -0.891, -9.4], [-5.004, 2.682, -9.381], [-2.533, 0.021, -8.224], [-1.269, 0.886, -8.22], [-1.265, 4.438, -8.219], [-2.536, 3.564, -8.208], [-7.551, 0.03, -8.2], [-3.796, 0.857, -8.188], [-7.551, 3.569, -8.18], [-6.289, 0.91, -8.179], [-6.308, -2.674, -8.16], [-5.057, -0.02, -8.177], [-3.793, 4.453, -8.157], [-5.04, 3.574, -8.149], [-1.267, 1.788, -6.941], [-2.528, 2.666, -6.946], [-1.276, 5.351, -6.934], [-2.529, -0.893, -6.94], [-3.782, 1.774, -6.924], [-7.56, -0.884, -6.926], [-0.013, 6.232, -6.927], [-6.303, 1.786, -6.913], [-6.302, -1.778, -6.911], [-3.783, 5.343, -6.915], [-5.046, -0.891, -6.915], [-5.039, 2.668, -6.911], [-1.258, 0.888, -5.674], [-2.516, 0.0, -5.672], [-2.521, 3.555, -5.669], [-0.011, 3.56, -5.667], [-1.265, 4.449, -5.672], [-0.006, -0.003, -5.662], [-3.78, 0.885, -5.667], [-5.039, 3.556, -5.656], [-5.042, -0.003, -5.659], [-3.781, 4.448, -5.661], [-6.303, 0.884, -5.663], [-6.302, -2.674, -5.66], [-2.521, 2.665, -4.403], [-2.522, -0.895, -4.405], [-0.004, 2.667, -4.409], [-1.264, 1.778, -4.411], [-5.038, 2.67, -4.401], [-0.006, 6.227, -4.406], [-5.038, -0.891, -4.402], [-1.265, 5.34, -4.409], [-3.78, 1.777, -4.406], [-6.297, 1.778, -4.408], [-3.781, -1.784, -4.404], [-6.296, -1.784, -4.405], [0.0, 0.0, -3.147], [-1.259, 4.451, -3.147], [0.0, 3.561, -3.147], [-1.259, 0.89, -3.147], [-5.036, 3.561, -3.147], [-6.294, 0.89, -3.147], [-5.036, 0.0, -3.147], [-6.294, -2.67, -3.147], [-2.518, 3.561, -3.147], [-3.777, 0.89, -3.147], [-2.518, 0.0, -3.147], [-3.777, 4.451, -3.147], [-6.294, -1.78, -1.888], [0.0, 6.231, -1.888], [-6.294, 1.78, -1.888], [0.0, 2.67, -1.888], [-3.777, -1.78, -1.888], [-5.036, 2.67, -1.888], [-3.777, 1.78, -1.888], [-5.036, -0.89, -1.888], [-1.259, 5.341, -1.888], [-2.518, 2.67, -1.888], [-1.259, 1.78, -1.888], [-2.518, -0.89, -1.888], [-5.036, 0.0, -0.629], [-6.294, -2.67, -0.629], [-5.036, 3.561, -0.629], [-6.294, 0.89, -0.629], [-2.518, 0.0, -0.629], [-3.777, 4.451, -0.629], [-2.518, 3.561, -0.629], [-3.777, 0.89, -0.629], [0.0, 0.0, -0.629], [-1.259, 4.451, -0.629], [0.0, 3.561, -0.629], [-1.259, 0.89, -0.629], [-3.777, 1.78, 0.629], [-5.036, -0.89, 0.629], [-3.777, -1.78, 0.629], [-5.036, 2.67, 0.629], [-1.259, 1.78, 0.629], [-2.518, -0.89, 0.629], [-1.259, 5.341, 0.629], [-2.518, 2.67, 0.629], [-6.294, -1.78, 0.629], [-7.553, 2.67, 0.629], [-6.294, 1.78, 0.629], [-7.553, -0.89, 0.629], [-2.518, 3.561, 1.888], [-3.777, 0.89, 1.888], [-2.518, 0.0, 1.888], [-3.777, 4.451, 1.888], [0.0, 3.561, 1.888], [-1.259, 0.89, 1.888], [0.0, 0.0, 1.888], [-1.259, 4.451, 1.888], [-5.036, 0.0, 1.888], [-6.294, -2.67, 1.888], [-5.036, 3.561, 1.888], [-6.294, 0.89, 1.888], [-1.259, 5.341, 3.147], [-2.518, 2.67, 3.147], [-1.259, 1.78, 3.147], [-2.518, -0.89, 3.147], [-6.294, 1.78, 3.147], [-7.553, -0.89, 3.147], [-6.294, -1.78, 3.147], [-7.553, 2.67, 3.147], [-3.777, 1.78, 3.147], [-5.036, -0.89, 3.147], [-3.777, -1.78, 3.147], [-5.036, 2.67, 3.147], [-1.254, 0.887, 4.399], [-1.255, 4.447, 4.4], [-6.286, -2.674, 4.401], [-2.514, -0.0, 4.398], [-2.515, 3.562, 4.402], [0.008, -0.002, 4.402], [-7.547, 0.001, 4.4], [-6.284, 0.887, 4.406], [-5.021, 0.006, 4.411], [-5.033, 3.558, 4.408], [-3.778, 4.443, 4.414], [-3.766, 0.893, 4.407], [-1.248, 5.346, 5.651], [-7.542, 2.668, 5.655], [-6.289, -1.777, 5.664], [-1.256, 1.778, 5.651], [-2.507, 2.681, 5.663], [-6.284, 1.776, 5.662], [-0.001, 2.669, 5.659], [-2.517, -0.89, 5.654], [-5.024, -0.894, 5.675], [-3.774, -1.773, 5.671], [-5.023, 2.666, 5.673], [-3.763, 1.79, 5.673], [-7.548, -3.555, 6.896], [-1.263, 0.868, 6.892], [-1.239, 4.471, 6.914], [-2.51, -0.003, 6.897], [-6.299, -2.673, 6.914], [-0.007, 3.54, 6.929], [-2.5, 3.593, 6.928], [-6.29, 0.853, 6.928], [-5.021, 3.575, 6.944], [-3.763, 0.898, 6.939], [-5.025, 0.009, 6.958], [-3.76, 4.442, 6.963], [-6.285, 1.786, 8.093], [-1.294, 1.756, 8.122], [-2.47, 2.706, 8.147], [-7.501, 2.648, 8.134], [-2.492, -0.894, 8.168], [-0.042, 2.618, 8.196], [-1.22, 5.372, 8.191], [-3.763, -1.708, 8.17], [-5.016, -0.969, 8.188], [-6.302, -1.756, 8.197], [-5.049, 2.627, 8.202], [-3.717, 1.839, 8.234], [-6.504, 3.78, 9.459], [-2.335, 0.602, 9.508], [-1.035, 3.857, 9.565], [-5.317, 0.724, 9.99], [-3.749, 4.206, 10.505], [-6.751, 3.224, 11.784], [-1.941, 0.747, 12.316], [-5.078, -0.63, 12.515], [-4.677, 2.017, 12.595], [-0.227, 4.349, 13.028], [-3.112, -1.708, 13.63], [-2.805, 2.937, 14.113], [-5.939, -2.93, 14.42], [-1.514, -0.232, 14.982], [-4.487, 0.624, 15.37], [-7.762, -0.713, 15.648], [-7.301, 1.839, 15.951], [-2.699, 4.456, 16.645], [-5.676, -1.686, 17.092], [-5.326, 2.901, 17.303], [-0.89, 0.665, 17.741], [-3.903, -0.295, 18.24], [-6.908, 0.624, 18.685], [-2.246, 2.982, 19.261], [-2.179, 5.456, 19.61]]}}, {"contact_face": "(11-20)", "contact_strains_percent": [4.2, 3.7], "area_angstrom2": 53.8, "formula": "C144Ge19Yb12", "electron_barrier_eV": 4.03, "hole_barrier_eV": 1.26, "interface_energy_J_per_m2": 3.88, "k_mesh": [6, 2, 1], "largest_force_eV_per_angstrom": 0.345, "relaxation_settled": true, "thickest_mixed_layer_angstrom": 0.0, "contact_atoms": 31, "contact_atoms_over_3.6_angstrom_from_the_semiconductors": 19, "structure_from_the_learned_potential": {"lattice_angstrom": [[2.518, 3.561, 0.0], [-10.071, 7.121, 0.0], [2.089, -4.124, 29.229]], "species": ["Ge", "Ge", "Yb", "Yb", "Yb", "Ge", "Ge", "C", "C", "C", "C", "C", "C", "C", "C", "C", "C", "C", "C", "C", "C", "C", "C", "C", "C", "C", "C", "C", "C", "C", "C", "C", "C", "C", "C", "C", "C", "C", "C", "C", "C", "C", "C", "C", "C", "C", "C", "C", "C", "C", "C", "C", "C", "C", "C", "C", "C", "C", "C", "C", "C", "C", "C", "C", "C", "C", "C", "C", "C", "C", "C", "C", "C", "C", "C", "C", "C", "C", "C", "C", "C", "C", "C", "C", "C", "C", "C", "C", "C", "C", "C", "C", "C", "C", "C", "C", "C", "C", "C", "C", "C", "C", "C", "C", "C", "C", "C", "C", "C", "C", "C", "C", "C", "C", "C", "C", "C", "C", "C", "C", "C", "C", "C", "C", "C", "C", "C", "C", "C", "C", "C", "C", "C", "C", "C", "C", "C", "C", "C", "C", "C", "C", "C", "C", "C", "C", "C", "C", "C", "C", "C", "Ge", "Ge", "Yb", "Yb", "Yb", "Ge", "Ge", "Ge", "Ge", "Ge", "Yb", "Yb", "Yb", "Ge", "Ge", "Ge", "Ge", "Ge", "Yb", "Yb", "Yb", "Ge", "Ge", "Ge"], "cartesian_positions_angstrom": [[-3.659, 6.991, -10.594], [-6.922, 9.319, -10.526], [-6.61, 6.567, -9.337], [0.303, 1.364, -9.224], [-3.116, 3.984, -9.128], [-0.043, 4.266, -8.292], [-3.734, 7.299, -8.192], [-1.218, 5.408, -6.934], [-2.566, 6.152, -6.92], [-6.297, 5.378, -6.923], [-1.313, 1.846, -6.908], [0.001, 2.661, -6.913], [-4.981, 6.177, -6.908], [-7.563, 6.192, -6.912], [1.271, 1.852, -6.879], [-3.781, 5.281, -6.872], [-2.526, 2.71, -6.874], [-6.291, 9.018, -6.842], [-7.554, 9.708, -6.853], [-0.007, 0.044, -5.7], [-6.298, 7.985, -5.71], [-8.822, 8.005, -5.696], [-7.558, 7.139, -5.7], [1.252, 4.459, -5.671], [-5.038, 7.124, -5.669], [-1.26, 4.462, -5.663], [-2.515, 3.59, -5.66], [-3.784, 4.424, -5.656], [-0.01, 3.578, -5.648], [-2.512, 7.106, -5.652], [-3.763, 8.004, -5.656], [-6.296, 8.909, -4.423], [-7.558, 9.792, -4.421], [-7.553, 6.232, -4.416], [-8.812, 8.901, -4.405], [-1.258, 1.786, -4.398], [0.001, 2.669, -4.396], [-1.258, 5.351, -4.41], [-2.513, 2.679, -4.396], [-5.031, 6.235, -4.404], [-2.526, 6.222, -4.404], [-3.783, 5.333, -4.397], [-6.288, 5.347, -4.396], [-7.553, 7.121, -3.147], [-6.294, 8.011, -3.147], [-2.518, 7.121, -3.147], [-3.777, 4.451, -3.147], [-5.036, 7.121, -3.147], [-3.777, 8.011, -3.147], [-2.518, 3.561, -3.147], [-1.259, 4.451, -3.147], [-7.553, 10.682, -3.147], [-8.812, 8.011, -3.147], [0.0, 3.561, -3.147], [-1.259, 0.89, -3.147], [-6.294, 8.902, -1.888], [-7.553, 6.231, -1.888], [-3.777, 5.341, -1.888], [-2.518, 6.231, -1.888], [-6.294, 5.341, -1.888], [-5.036, 6.231, -1.888], [-1.259, 5.341, -1.888], [-2.518, 2.67, -1.888], [-8.812, 8.902, -1.888], [-7.553, 9.792, -1.888], [-1.259, 1.78, -1.888], [0.0, 2.67, -1.888], [-7.553, 7.121, -0.629], [-6.294, 8.011, -0.629], [-2.518, 7.121, -0.629], [-3.777, 4.451, -0.629], [-5.036, 7.121, -0.629], [-3.777, 8.011, -0.629], [-2.518, 3.561, -0.629], [-1.259, 4.451, -0.629], [-7.553, 10.682, -0.629], [-8.812, 8.011, -0.629], [0.0, 3.561, -0.629], [1.259, 4.451, -0.629], [-6.294, 8.902, 0.629], [-7.553, 6.231, 0.629], [-3.777, 5.341, 0.629], [-2.518, 6.231, 0.629], [-6.294, 5.341, 0.629], [-5.036, 6.231, 0.629], [-1.259, 5.341, 0.629], [-2.518, 2.67, 0.629], [-8.812, 8.902, 0.629], [-7.553, 9.792, 0.629], [-1.259, 1.78, 0.629], [0.0, 2.67, 0.629], [-7.553, 7.121, 1.888], [-6.294, 8.011, 1.888], [-2.518, 7.121, 1.888], [-3.777, 4.451, 1.888], [-5.036, 7.121, 1.888], [-3.777, 8.011, 1.888], [-2.518, 3.561, 1.888], [-1.259, 4.451, 1.888], [-7.553, 10.682, 1.888], [-8.812, 8.011, 1.888], [0.0, 3.561, 1.888], [1.259, 4.451, 1.888], [-6.294, 8.902, 3.147], [-7.553, 6.231, 3.147], [-3.777, 5.341, 3.147], [-2.518, 6.231, 3.147], [-6.294, 5.341, 3.147], [-5.036, 6.231, 3.147], [-1.259, 5.341, 3.147], [-2.518, 2.67, 3.147], [-8.812, 8.902, 3.147], [-7.553, 9.792, 3.147], [-1.259, 1.78, 3.147], [0.0, 2.67, 3.147], [2.513, 3.556, 4.4], [-6.28, 8.02, 4.396], [1.253, 4.445, 4.406], [-3.776, 8.008, 4.408], [-5.031, 7.121, 4.398], [-7.543, 7.13, 4.404], [-8.813, 8.005, 4.406], [-0.001, 3.557, 4.4], [-5.036, 3.554, 4.421], [-2.52, 3.562, 4.416], [-1.26, 4.448, 4.415], [-3.781, 4.447, 4.43], [0.006, 2.66, 5.653], [-7.557, 9.768, 5.655], [-6.305, 5.362, 5.649], [-6.288, 8.934, 5.656], [-7.554, 6.257, 5.67], [-8.808, 8.89, 5.666], [-5.04, 6.24, 5.669], [-1.262, 1.781, 5.673], [-2.517, 2.649, 5.707], [-2.526, 6.218, 5.709], [-1.254, 5.355, 5.708], [-3.788, 5.38, 5.713], [-3.78, 4.36, 6.86], [-2.518, 3.667, 6.858], [-6.295, 8.082, 6.875], [-7.552, 10.632, 6.866], [-5.086, 7.206, 6.893], [-1.276, 4.402, 6.908], [1.305, 4.383, 6.904], [-5.029, 3.626, 6.899], [-0.017, 3.586, 6.916], [-3.772, 8.009, 6.916], [-8.861, 7.95, 6.939], [-7.506, 7.209, 6.938], [0.027, 1.962, 8.215], [-6.327, 6.072, 8.212], [-6.929, 9.358, 9.116], [-0.278, 4.799, 9.285], [-3.489, 6.782, 9.268], [-3.145, 4.011, 10.34], [-6.76, 6.542, 10.607], [0.453, 1.496, 10.614], [-1.4, 2.884, 11.698], [-4.892, 5.147, 11.676], [-1.896, 5.796, 12.827], [-5.217, 8.121, 12.833], [1.413, 3.485, 12.881], [-8.214, 7.592, 13.696], [-1.661, 2.952, 14.182], [-4.674, 5.094, 14.151], [-6.552, 6.417, 15.151], [0.217, 1.645, 15.25], [-6.949, 9.359, 16.337], [-0.168, 4.576, 16.425], [-3.676, 7.057, 16.403], [-3.183, 4.08, 17.137], [-6.738, 6.47, 17.666], [0.437, 1.501, 17.796]]}, "structure_relaxed_in_r2scan": {"lattice_angstrom": [[2.518, 3.561, 0.0], [-10.071, 7.121, 0.0], [2.017, -3.955, 28.564]], "species": ["Ge", "Ge", "Yb", "Yb", "Yb", "Ge", "Ge", "C", "C", "C", "C", "C", "C", "C", "C", "C", "C", "C", "C", "C", "C", "C", "C", "C", "C", "C", "C", "C", "C", "C", "C", "C", "C", "C", "C", "C", "C", "C", "C", "C", "C", "C", "C", "C", "C", "C", "C", "C", "C", "C", "C", "C", "C", "C", "C", "C", "C", "C", "C", "C", "C", "C", "C", "C", "C", "C", "C", "C", "C", "C", "C", "C", "C", "C", "C", "C", "C", "C", "C", "C", "C", "C", "C", "C", "C", "C", "C", "C", "C", "C", "C", "C", "C", "C", "C", "C", "C", "C", "C", "C", "C", "C", "C", "C", "C", "C", "C", "C", "C", "C", "C", "C", "C", "C", "C", "C", "C", "C", "C", "C", "C", "C", "C", "C", "C", "C", "C", "C", "C", "C", "C", "C", "C", "C", "C", "C", "C", "C", "C", "C", "C", "C", "C", "C", "C", "C", "C", "C", "C", "C", "C", "Ge", "Ge", "Yb", "Yb", "Yb", "Ge", "Ge", "Ge", "Ge", "Ge", "Yb", "Yb", "Yb", "Ge", "Ge", "Ge", "Ge", "Ge", "Yb", "Yb", "Yb", "Ge", "Ge", "Ge"], "cartesian_positions_angstrom": [[-3.5, 6.814, -10.516], [-6.817, 9.07, -10.309], [-6.49, 6.338, -9.321], [0.426, 1.002, -8.898], [-3.114, 3.923, -8.944], [-0.014, 4.187, -8.331], [-3.721, 7.265, -8.173], [-1.222, 5.388, -6.933], [-2.552, 6.152, -6.916], [-6.298, 5.371, -6.918], [-1.304, 1.818, -6.914], [0.0, 2.653, -6.918], [-4.989, 6.163, -6.912], [-7.565, 6.205, -6.949], [1.277, 1.867, -6.841], [-3.776, 5.268, -6.869], [-2.521, 2.686, -6.863], [-6.296, 9.036, -6.801], [-7.551, 9.753, -6.93], [-0.002, 0.04, -5.688], [-6.286, 7.985, -5.724], [-8.808, 8.006, -5.695], [-7.546, 7.137, -5.702], [1.252, 4.454, -5.675], [-5.032, 7.108, -5.676], [-1.26, 4.458, -5.662], [-2.511, 3.578, -5.652], [-3.781, 4.405, -5.651], [-0.013, 3.571, -5.652], [-2.52, 7.096, -5.649], [-3.771, 7.998, -5.661], [-6.302, 8.911, -4.417], [-7.56, 9.796, -4.421], [-7.559, 6.229, -4.419], [-8.81, 8.897, -4.41], [-1.256, 1.781, -4.402], [0.003, 2.668, -4.401], [-1.256, 5.347, -4.405], [-2.51, 2.669, -4.394], [-5.036, 6.224, -4.404], [-2.525, 6.215, -4.401], [-3.783, 5.327, -4.401], [-6.298, 5.342, -4.407], [-7.553, 7.121, -3.147], [-6.294, 8.011, -3.147], [-2.518, 7.121, -3.147], [-3.777, 4.451, -3.147], [-5.036, 7.121, -3.147], [-3.777, 8.011, -3.147], [-2.518, 3.561, -3.147], [-1.259, 4.451, -3.147], [-7.553, 10.682, -3.147], [-8.812, 8.011, -3.147], [0.0, 3.561, -3.147], [-1.259, 0.89, -3.147], [-6.294, 8.902, -1.888], [-7.553, 6.231, -1.888], [-3.777, 5.341, -1.888], [-2.518, 6.231, -1.888], [-6.294, 5.341, -1.888], [-5.036, 6.231, -1.888], [-1.259, 5.341, -1.888], [-2.518, 2.67, -1.888], [-8.812, 8.902, -1.888], [-7.553, 9.792, -1.888], [-1.259, 1.78, -1.888], [0.0, 2.67, -1.888], [-7.553, 7.121, -0.629], [-6.294, 8.011, -0.629], [-2.518, 7.121, -0.629], [-3.777, 4.451, -0.629], [-5.036, 7.121, -0.629], [-3.777, 8.011, -0.629], [-2.518, 3.561, -0.629], [-1.259, 4.451, -0.629], [-7.553, 10.682, -0.629], [-8.812, 8.011, -0.629], [0.0, 3.561, -0.629], [1.259, 4.451, -0.629], [-6.294, 8.902, 0.629], [-7.553, 6.231, 0.629], [-3.777, 5.341, 0.629], [-2.518, 6.231, 0.629], [-6.294, 5.341, 0.629], [-5.036, 6.231, 0.629], [-1.259, 5.341, 0.629], [-2.518, 2.67, 0.629], [-8.812, 8.902, 0.629], [-7.553, 9.792, 0.629], [-1.259, 1.78, 0.629], [0.0, 2.67, 0.629], [-7.553, 7.121, 1.888], [-6.294, 8.011, 1.888], [-2.518, 7.121, 1.888], [-3.777, 4.451, 1.888], [-5.036, 7.121, 1.888], [-3.777, 8.011, 1.888], [-2.518, 3.561, 1.888], [-1.259, 4.451, 1.888], [-7.553, 10.682, 1.888], [-8.812, 8.011, 1.888], [0.0, 3.561, 1.888], [1.259, 4.451, 1.888], [-6.294, 8.902, 3.147], [-7.553, 6.231, 3.147], [-3.777, 5.341, 3.147], [-2.518, 6.231, 3.147], [-6.294, 5.341, 3.147], [-5.036, 6.231, 3.147], [-1.259, 5.341, 3.147], [-2.518, 2.67, 3.147], [-8.812, 8.902, 3.147], [-7.553, 9.792, 3.147], [-1.259, 1.78, 3.147], [0.0, 2.67, 3.147], [2.513, 3.553, 4.4], [-6.289, 8.021, 4.398], [1.26, 4.444, 4.405], [-3.773, 8.009, 4.407], [-5.038, 7.129, 4.403], [-7.546, 7.132, 4.401], [-8.815, 7.997, 4.398], [-0.0, 3.56, 4.407], [-5.028, 3.563, 4.42], [-2.515, 3.559, 4.422], [-1.261, 4.449, 4.419], [-3.771, 4.45, 4.421], [0.01, 2.646, 5.656], [-7.56, 9.757, 5.65], [-6.301, 5.361, 5.654], [-6.29, 8.937, 5.651], [-7.55, 6.251, 5.655], [-8.811, 8.875, 5.653], [-5.037, 6.245, 5.674], [-1.257, 1.764, 5.676], [-2.516, 2.628, 5.714], [-2.521, 6.223, 5.708], [-1.261, 5.348, 5.712], [-3.78, 5.378, 5.715], [-3.78, 4.366, 6.852], [-2.512, 3.643, 6.846], [-6.295, 8.071, 6.868], [-7.552, 10.622, 6.867], [-5.077, 7.189, 6.908], [-1.269, 4.386, 6.903], [1.302, 4.383, 6.91], [-5.025, 3.623, 6.897], [-0.003, 3.577, 6.904], [-3.772, 7.994, 6.903], [-8.852, 7.943, 6.933], [-7.512, 7.188, 6.932], [0.034, 1.958, 8.218], [-6.318, 6.053, 8.216], [-6.918, 9.354, 8.997], [-0.248, 4.751, 9.178], [-3.497, 6.803, 9.164], [-3.132, 3.997, 10.006], [-6.78, 6.536, 10.576], [0.503, 1.475, 10.579], [-1.433, 2.874, 11.513], [-4.847, 5.127, 11.503], [-1.894, 5.787, 12.567], [-5.148, 8.063, 12.672], [1.351, 3.527, 12.695], [-8.216, 7.581, 13.309], [-1.782, 3.047, 14.01], [-4.572, 5.002, 13.998], [-6.54, 6.395, 14.867], [0.214, 1.643, 14.932], [-6.932, 9.338, 15.886], [-0.112, 4.547, 16.051], [-3.778, 7.086, 16.108], [-3.231, 4.063, 16.498], [-6.854, 6.505, 17.428], [0.635, 1.368, 17.464]]}}], "notes_on_the_results": {"notes": ["the search could add or remove atoms at the chemical potentials given, as if from a reservoir, and the interface energy includes what that gained; had the two crystals been their only source, with pure elements left over, the same cells would give 3.98 J/m², or less if those elements reacted in turn", "the learned potential has this contact's own cell up to 6% from r²SCAN's, so its choice of cells is less sure"]}, "run_times": ["structure search with the learned potential PET-MAD, 2 runs (175 to 214 atoms): 891 to 974 s each on 16 vCPUs (AMD EPYC, Intel Xeon).", "r²SCAN relaxation in our DFT code, 2 runs (175 to 214 atoms): 2,102 to 2,891 s each on 16 vCPUs (Intel Xeon).", "r²SCAN single point in our DFT code, 2 runs (175 to 214 atoms): 736 to 944 s each on 16 vCPUs (Intel Xeon).", "r²SCAN relaxation of the bulk contact, strained and unstrained, in our DFT code, 2 runs (8 atoms): 436 to 702 s each on 4 vCPUs (Intel Xeon)."]}